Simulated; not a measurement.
{"formula": "C7H4ONBr", "space_group": "P2_1", "property": "effective masses", "method": {"name": "r²SCAN+rVV10 without spin–orbit coupling or phonons, as the bare bands' conductivity masses, averaged over each edge's carriers at 300 K", "program": "The DFT code and BoltzTraP2 26.3.1"}, "notes": ["A carrier's mass is the harmonic mean over directions.", "The distance to the next band is the least at one k-point, among the states within 0.1 eV of the edge.", "Values are capped at 50 mₑ. A heavier mass is only rough, and the interpolation's noise can make it far too light.", "The remaining notes are on the crystal's structure and ground state.", "In a crystal of molecules, the gap in r²SCAN+rVV10 was typically 35 to 45% narrower than by G₀W₀ in our tests."], "structure": {"cell": {"a": 3.771, "b": 9.518, "c": 8.854, "beta": 96.94}, "sites": [["C", "2a", 0.0355, 0, 0.2877], ["C", "2a", 0.079, 0.2588, 0.2714], ["C", "2a", 0.109, 0.7492, 0.87], ["C", "2a", 0.1582, 0.4927, 0.8594], ["C", "2a", 0.1575, 0.132, 0.3525], ["C", "2a", 0.1626, 0.904, 0.3967], ["C", "2a", 0.2199, 0.6169, 0.9348], ["H", "2a", 0.154, 0.7909, 0.4058], ["H", "2a", 0.1675, 0.3592, 0.3189], ["H", "2a", 0.1761, 0.844, 0.9347], ["H", "2a", 0.2488, 0.393, 0.9084], ["O", "2a", 0.3403, 0.9714, 0.5145], ["N", "2a", 0.3409, 0.1164, 0.4892], ["Br", "2a", 0.4499, 0.6175, 0.1379]], "relaxed_in": "r²SCAN+rVV10", "starting_structure": "a measured one from the Crystallography Open Database"}, "values": {"electron_mass_mₑ": 8.9, "electron_masses_by_direction_mₑ": {"at 3° from a": 6.0, "along b": 7.2, "at 3° from the normal to the ab plane": 34}, "electron_density_of_states_mass_mₑ": 8.9, "effective_density_of_conduction_states_at_300_K_per_cm3": 6.7e+20, "conduction_bottom_at": "Γ", "distance_to_the_next_conduction_band_eV": 0.0, "hole_mass_mₑ": 15, "hole_masses_by_direction_mₑ": {"at 33° from [101]": 8.9, "at 11° from [10−1]": 16, "along b": "over 50"}, "hole_density_of_states_mass_mₑ": 16, "effective_density_of_valence_states_at_300_K_per_cm3": 1.5e+21, "valence_top_at": "Γ", "distance_to_the_next_valence_band_eV": 0.0}, "ground_state": {"method": "r²SCAN+rVV10", "program": "dft", "energy_above_hull_meV_per_atom": 459, "magnetic_order": "none"}, "notes_on_the_results": {"notes": ["Holes, whose edge lies at Γ: 8.87 mₑ at 33° from [101], 16.3 at 11° from [10−1] and 51 along b, with a harmonic mean of 15.5. Their density-of-states mass, with all bands and valleys, is 15.6 mₑ. At the edge's own wavevector, the next band lies 0.05 eV lower. Among the states within 0.1 eV of the edge, that vertical distance falls to zero."], "on_the_method": {"known_error": "We have no test on crystals of molecules or on bands as narrow as its electrons' and holes', whose masses depend strongly on the functional, and whose real carriers often hop as small polarons."}}, "run_times": {"this_property": ["r²SCAN+rVV10 single point with band energies, 5 runs (28 atoms, 36 k-points): from 11 s (bands at 58 k-points) to 24 s (bands at 320 k-points) on 16 vCPUs (AMD EPYC), summing to 92 s.", "r²SCAN+rVV10 single point with band energies (28 atoms, 36 k-points, bands at 1 k-point): 16 s on 4 vCPUs (Intel Xeon).", "BoltzTraP2, band interpolation and Boltzmann transport (28 atoms, 4 bands, 471 irreducible k-points): 6 s on 4 vCPUs (AMD EPYC).", "Together these used 26 vCPU-minutes."]}}